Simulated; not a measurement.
{"formula": "Cu6SnWS8", "space_group": "F-43m", "property": "Seebeck coefficient against doping and temperature", "of": {"carriers": "electrons"}, "method": {"name": "Boltzmann equation at a constant relaxation time, on HSE06's bands with spin–orbit coupling, as our own script fitted them to its levels and r²SCAN's", "program": "The DFT code and BoltzTraP2 26.3.1", "known_error": "In our tests on 16 doped crystals with gaps under 1 eV in r²SCAN, it missed 66 measured coefficients by 20 μV/K in the median, and nine in ten by under 70."}, "notes": ["BoltzTraP2 interpolated the bands from 65 k-points that symmetry leaves distinct, and misses further points near the edges by about 2 meV.", "Each mass is that of one parabolic band with as many electrons and the same conductivity or Seebeck coefficient.", "While one sign of carrier conducts, the coefficient depends on how the relaxation time changes with energy, and not on its length. The second set of values has scattering in proportion to the density of states, which in doped crystals missed measurements by more, nearly always falling short, and sometimes had the wrong sign.", "Doping only moves the Fermi level in the static crystal's bands, which is crude at 10²¹ per cm³. Phonon drag and polarons are left out, and whether the crystal can be so doped or so heated isn't calculated.", "The remaining notes are on the crystal's structure and ground state.", "r²SCAN puts Cu's and Ag's filled d levels too high, so such a compound's gap is typically 0.6 to 1.1 eV too narrow, and can close."], "caution": "Some of these results are doubtful; see the notes after them.", "structure": {"cell": {"a": 10.808}, "sites": [["Cu", "24f", 0.2515, 0, 0], ["Sn", "4c", 0.25, 0.25, 0.25], ["W", "4a", 0, 0, 0], ["S", "16e", 0.3803, 0.3803, 0.3803], ["S", "16e", 0.8795, 0.8795, 0.8795]], "relaxed_in": "r²SCAN", "starting_structure": "a calculated one from the Materials Cloud three-dimensional crystals database, as copied in the data set Massive Atomic Diversity"}, "values": {"net_doping_per_cm3": [1e+18, 1e+19, 1e+20, 1e+21], "seebeck_coefficient_microvolt_per_K": {"300 K": [-316, -140, -51, -61], "600 K": [-432, -246, -125, -83], "900 K": [-556, -363, -204, -108]}, "seebeck_coefficient_with_scattering_by_density_of_states_microvolt_per_K": {"300 K": [-263, -96, 3, 136], "600 K": [-364, -177, -36, 96], "900 K": [-463, -268, -97, 47]}, "conductivity_over_relaxation_time_1e18_per_ohm_m_s": {"300 K": [0.11, 1.0, 7.0, 19], "600 K": [0.081, 0.76, 4.8, 16], "900 K": [0.04, 0.39, 2.9, 13]}, "undoped_seebeck_coefficient_microvolt_per_K": {"900 K": -181}, "undoped_seebeck_coefficient_with_scattering_by_density_of_states_microvolt_per_K": {"900 K": -867}, "undoped_conductivity_over_relaxation_time_1e18_per_ohm_m_s": {"900 K": 0.00035}, "undoped_carriers_of_each_sign_per_cm3": {"900 K": 5500000000000000.0}, "fermi_level_above_the_conduction_band_bottom_eV": {"300 K": [-0.03, 0.05, 0.24, 0.36], "600 K": [-0.13, 0.0, 0.16, 0.33], "900 K": [-0.3, -0.11, 0.08, 0.29]}, "conductivity_mass_in_electron_masses": {"300 K": [0.27, 0.28, 0.4, 1.5], "600 K": [0.35, 0.37, 0.59, 1.8], "900 K": [0.7, 0.73, 0.96, 2.2]}, "seebeck_mass_in_electron_masses": {"300 K": [0.25, 0.26, 0.37, 2.1], "600 K": [0.31, 0.33, 0.51, 1.4], "900 K": [0.54, 0.56, 0.71, 1.3]}, "highest_power_factor_over_relaxation_time_1e10_W_per_m_K2_s": {"300 K": 7.0, "600 K": 11, "900 K": 16}, "doping_at_that_power_factor_per_cm3": {"300 K": 9e+20, "600 K": 7e+20, "900 K": 6e+20}, "seebeck_coefficient_at_that_power_factor_microvolt_per_K": {"300 K": -63, "600 K": -92, "900 K": -127}, "with_a_coefficient_of_at_least_100_microvolt_per_K": {"highest_power_factor_over_relaxation_time_1e10_W_per_m_K2_s": {"300 K": 2.0, "600 K": 11}, "doping_at_that_power_factor_per_cm3": {"300 K": 1e+19, "600 K": 5e+20}, "seebeck_coefficient_at_that_power_factor_microvolt_per_K": {"300 K": -131, "600 K": -100}}, "gap_of_these_bands_eV": 1.6}, "ground_state": {"method": "r²SCAN", "program": "dft", "energy_above_hull_meV_per_atom": 0, "magnetic_order": "none"}, "notes_on_the_results": {"notes": ["The bands are r²SCAN's, corrected by a fit to HSE06's own levels at 33 k-points. Near the edges the fit misses a point that is left out of it by about 3 meV, on average.", "The bands have a gap of 1.60 eV, against a gap of 0.74 eV in r²SCAN with spin–orbit coupling.", "Within 0.3 eV of their bottom, the conduction bands have minima at Γ (one valley).", "The undoped values hang on the gap, and the coefficient above all on the assumption that electrons and holes have the same relaxation time. At 900 K they hold only for a perfect crystal, since a real one's defects can outnumber so few carriers. At 900 K the coefficient can be tens of μV/K off, since the sums count no state over 18 kT from the Fermi level. At 300 and 600 K the gap is too wide for the sums to give them.", "The highest power factor is sought among the dopings of 10¹⁷ to 10²¹ per cm³ that give the coefficient the carriers' own sign, and leave the Fermi level within 0.5 eV of the gap. At 300 and 600 K its coefficient is under 100 μV/K in size, so the carriers' own conduction of heat would leave a poor thermoelectric.", "The remaining notes are on the crystal's structure and ground state.", "Learned potentials relaxed some other structures of this formula and put them higher, and DFT didn't calculate them, so one may still be lower."]}, "run_times": {"this_property": ["r²SCAN+SOC single point with band energies, 6 runs (16 atoms, 4×4×4 k-mesh): from 20 s (bands at 3 k-points) to 64 s (bands at 50 k-points) on 16 vCPUs (AMD EPYC), summing to 3.4 min.", "Gaussian-process model of a hybrid's correction to the bands, 3 runs: 2 s each on 4 vCPUs (AMD EPYC), summing to 6 s.", "HSE06+SOC single point with band energies, 4 runs (16 atoms, 16 k-points, light settings): from 2.4 min (bands at 6 k-points) to 3.3 min (bands at 9 k-points) on 32 vCPUs (AMD EPYC), summing to 11 min.", "BoltzTraP2, band interpolation and Boltzmann transport (16 atoms, 28 bands, 65 irreducible k-points): 6 s on 4 vCPUs (AMD EPYC).", "BoltzTraP2, band interpolation and search for valleys (16 atoms, 28 bands, 65 irreducible k-points): 3 s on 4 vCPUs (AMD EPYC).", "Together these used 6.9 vCPU-hours."]}}